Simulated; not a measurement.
{"formula": "Fe5Ni6Rh", "space_group": "Cmmm", "property": "orbital make-up of the electronic states", "method": {"name": "r²SCAN, with Löwdin's projections of the states", "program": "our DFT code", "known_error": "In our tests on 61 crystals, our DFT code and VASP agreed within 0.05 eV on a centre and 1 point on a share nine times in ten, but another choice of orbitals often changes a share by 10 to 60% of itself, and typically moves a centre by 0.1 eV, or by 0.3 for an early metal's d and 0.7 for a metal's p."}, "notes": ["Our DFT code projects the states on free atoms' orbitals, made orthogonal by Löwdin's method, and our own script averages over energy, so counts and shares are approximate.", "A shell's centre is the mean energy of the middle 80% of its filled states, over all its element's atoms, and its marks are the means around their 10% and 90% points. Its count includes its share of the bonds, so a formally empty shell has one too.", "Energies are from the Fermi level, and states are counted down to −12 eV. A shell may have gaps between its marks, so its centre is a mean and needn't be a level. Weight in a distant band can pull a mark far out, and the centre too.", "Densities of states are of both spins, and are converged to about 5%, except beside narrow peaks and in dips. Those at the Fermi level are averaged over about 0.1 eV, so beside a steep edge they take in its tail.", "The rest of the states lies in shells that aren't named, such as most elements' outer s, or in no orbital, as between the atoms. Most metals' empty p shells aren't projected on, so their neighbours' counts and shares take in part of that weight.", "The remaining notes are on the crystal's structure and ground state.", "r²SCAN puts the magnetic metals Cr, Fe and Co too low in energy beside many of their compounds, so one that has been made can seem unstable, most of all where that element is among its competing phases.", "r²SCAN can give a metal moments that are too large, or that the real one lacks, and can choose the wrong order."], "caution": "The crystal's structure or ground state is in some doubt; see the notes after the results.", "structure": {"cell": {"a": 3.562, "b": 10.769, "c": 7.149}, "sites": [["Fe", "2a", 0, 0, 0], ["Fe", "4i", 0, 0.3325, 0], ["Fe", "4j", 0, 0.3345, 0.5], ["Ni", "4l", 0, 0.5, 0.2437], ["Ni", "8n", 0, 0.1674, 0.249], ["Rh", "2d", 0, 0, 0.5]], "relaxed_in": "r²SCAN", "starting_structure": "a calculated one from the Alexandria database"}, "values": {"filled_shells": {"Fe 3d": {"electrons_per_atom": 6.6, "centre_eV": -3.18, "lower_mark_eV": -5.2, "upper_mark_eV": -1.0}, "Ni 3d": {"electrons_per_atom": 8.8, "centre_eV": -2.35, "lower_mark_eV": -4.3, "upper_mark_eV": -1.0}, "Rh 4d": {"electrons_per_atom": 8.4, "centre_eV": -3.25, "lower_mark_eV": -5.5, "upper_mark_eV": -0.9}}, "states_at_the_fermi_level_per_eV_per_atom": 0.57, "mean_states_per_eV_per_atom_in_ranges_from_the_fermi_level": {"−1.5 to 0 eV": 1.29, "−0.3 to 0 eV": 0.56, "0 to 0.3 eV": 0.57, "0 to 1.5 eV": 0.81}, "shares_at_the_fermi_level_percent": {"Fe 3d": 43, "Ni 3d": 33, "Rh 4d": 6, "the rest": 18}, "states_at_the_fermi_level_per_eV_per_atom_of_its_element": {"Fe 3d": 0.59, "Ni 3d": 0.38, "Rh 4d": 0.42}}, "ground_state": {"method": "r²SCAN", "program": "our DFT code", "energy_above_hull_meV_per_atom": 31, "magnetic_order": "ferromagnetic"}, "notes_on_the_results": {"notes": ["Within 1.5 eV of the Fermi level the density of states, per eV and atom and averaged over about 0.1 eV, is highest (2.83) at −1.45 eV. Within 1.5 eV of the Fermi level it is lowest (0.54) at +0.40 eV.", "The remaining notes are on the crystal's structure and ground state.", "The ground state leaves out spin–orbit coupling, which is strong on Rh, and can change or remove the moments, and with them the order and any gap."]}, "run_times": {"this_property": ["Our DFT code, r²SCAN single point with density of states (12 atoms, 605 k-points, 3,249-point k-mesh for the density of states, spin-polarised): 1.9 min on 16 vCPUs (AMD EPYC)."]}}